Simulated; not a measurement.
{"formula": "CaZnGa3", "space_group": "I4mm", "property": "Bader charges", "method": {"name": "r²SCAN, with Bader's analysis of the density", "program": "our DFT code", "known_error": "In our tests on over 100 crystals, our DFT code's and VASP's mean charges of an element differed by 0.01 e in the median, and by about 0.3 e at most, in perchlorates, where our DFT code's match a calculation with all the electrons."}, "notes": ["Sites are numbered by element in the order of the structure's list, and are given only where an element's atoms differ by 0.05 e or more.", "A Bader charge is not an oxidation state: in a salt it's usually smaller, and in an alloy it also counts how the atoms share the space.", "Our own script averages the atoms' charges, and gives any maximum of the density on a bond between two like atoms of a non-metal or metalloid to those atoms.", "Electrons between the atoms, as in an electride, count as an atom's unless the density has a maximum there."], "structure": {"cell": {"a": 4.155, "c": 11.062}, "sites": [["Ca", "2a", 0, 0, 0], ["Zn", "2a", 0, 0, 0.3892], ["Ga", "2a", 0, 0, 0.61], ["Ga", "4b", 0, 0.5, 0.2528]], "relaxed_in": "r²SCAN", "starting_structure": "a calculated one from the Alexandria database"}, "values": {"mean_charges_e": {"Ca": 1.39, "Zn": -0.38, "Ga": -0.34}, "charges_of_unlike_sites_e": {"Ga1": -0.56, "Ga2": -0.22}, "mean_basin_volumes_Å3": {"Ca": 14.5, "Zn": 19.0, "Ga": 20.7}}, "ground_state": {"method": "r²SCAN", "program": "our DFT code", "energy_above_hull_meV_per_atom": 14, "magnetic_order": "none"}, "notes_on_the_results": {"notes": ["The remaining notes are on the crystal's structure and ground state.", "The crystal lies 14 meV per atom above another structure of this formula, one from Alexandria in space group I-4m2."]}, "run_times": {"this_property": ["Our DFT code, r²SCAN single point with Bader charges (5 atoms, 864 k-points): 19 s on 4 vCPUs (AMD EPYC)."]}}